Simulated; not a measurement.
{"formula": "Ni2P2O7", "space_group": "C2/m", "property": "band gap", "method": {"name": "HSE06, without phonons or spin–orbit coupling", "program": "dft", "known_error": "In our tests on 44 magnetic insulators of 3d metals, HSE06 missed the measured gap, mostly an edge of absorption, by 0.7 eV on average, and was usually too wide."}, "notes": ["Whether the gap is direct is judged in the zone of the magnetic cell, which is twice as large as the crystal's primitive cell and folds its bands.", "Excitations within a partly filled d shell can absorb light far below this gap.", "The remaining notes are on the crystal's structure and ground state.", "A real form can lie above another if it is made at high pressure or temperature. DFT can also misrank two forms, as r²SCAN puts rutile above anatase, and hcp Co above bcc.", "r²SCAN+U can choose the wrong magnetic order, or give one to a crystal that really has none."], "structure": {"cell": {"a": 6.434, "b": 8.254, "c": 4.472, "beta": 102.87}, "sites": [["Ni", "4g", 0, 0.3135, 0], ["P", "4i", 0.2206, 0, 0.4079], ["O", "2c", 0, 0, 0.5], ["O", "4i", 0.3796, 0, 0.7171], ["O", "8j", 0.2298, 0.154, 0.2234]], "relaxed_in": "r²SCAN+U (U = 2.4 eV on Ni)", "starting_structure": "a calculated one from the Materials Project"}, "values": {"band_gap_eV": 5.27, "gap_type": "indirect", "least_direct_gap_eV": 5.35, "sizes_of_the_largest_moments_within_atomic_spheres_μB": {"Ni": 1.75}}, "ground_state": {"method": "r²SCAN+U", "program": "dft", "energy_above_hull_meV_per_atom": 10, "band_gap_eV": 4.05, "magnetic_order": "antiferromagnetic"}, "notes_on_the_results": {"notes": ["The remaining notes are on the crystal's structure and ground state.", "The crystal lies 10 meV per atom above another structure of this formula, a measured one (COD 1007247) in space group P2_1/c."]}, "run_times": {"this_property": ["HSE06 single point with band energies (22 atoms, 24 k-points, bands at 5 k-points, spin-polarised): 40 s on 16 vCPUs (AMD EPYC)."]}}